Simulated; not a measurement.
{"title": "On bare NiO(100), GaCl₃ converts the oxide: one Ni atom leaves with Cl ligands, and the rest of the reagent stays", "sort": "conversion", "process": "A model of a step in thermal atomic layer etching. Materials and reagents are varied systematically, so this pair needn't be a known or workable etch.", "surface": "bare NiO(100). The reacting atom is one of the top Ni atoms, chosen for its low coordination. It starts with 5 O as neighbours.", "notation": "Each energy is that of its equation's right side less the left, so it's negative where energy is released. What isn't in square brackets is a gas.", "series": [{"series": "On oxides, GaCl₃ converts the oxide: a metal atom leaves with Cl ligands, and the rest of the reagent stays", "what_changes": "the surface", "here": "bare NiO(100)"}, {"series": "On the (100) face of a rock-salt oxide, GaCl₃ converts the oxide: a metal atom leaves with Cl ligands, and the rest of the reagent stays", "what_changes": "the compound", "here": "NiO"}, {"series": "On bare NiO(100), a reagent converts the oxide: one Ni atom leaves with Cl ligands, and the rest of the reagent stays", "what_changes": "the reagent", "here": "GaCl₃"}, {"series": "On bare NiO(100), MCl₃ converts the oxide: one Ni atom leaves with Cl ligands, and the rest of the reagent stays", "what_changes": "the central atom M", "here": "Ga"}], "method": {"slab": "The slab was cut from the crystal, at r²SCAN+rVV10's lattice, as a stoichiometric and nonpolar one whose ending the learned potential PET-MAD chose. Both its sides were relaxed in r²SCAN+rVV10 before its lowest atoms were held. Its ions start in high spin, in an antiferromagnetic order. The searches for lower electronic states keep that order, and no Hubbard U is used. For this record DFT relaxed all but the 64 held atoms of the slab's 160 (Ni₈₀O₈₀), in a periodic cell of 11.75 by 12.08 Å at 76° (1.38 nm²) that is 27.5 Å high.", "dft": "Plane-wave PAW DFT in our DFT code, with a cutoff of 570 eV (around which the plane waves fade out), the Γ point alone, Gaussian smearing of 0.02 eV and a dipole correction. Each gas is one molecule in a box, at the same cutoff. Structures were converged on r²SCAN+rVV10's own forces, to 0.03 eV/Å unless a doubt says otherwise, by our optimiser, in which a learned potential only chooses the next point. Each energy is then a single point with a search for lower electronic states, magnetic ones included. The values in HSE06-D3(BJ), rev-vdW-DF2, RPBE and ωB97M-V are such single points on r²SCAN+rVV10's structures, and not those methods' own minima or saddles. RPBE has no dispersion term, so can put a state that dispersion binds, as it does a large adsorbed molecule, far too high.", "search": "Each changed surface was searched with the potential PET-MAD-S 1.6, learned from r²SCAN without spin, with D3(BJ) added, in 432 relaxations from random starts, short hot dynamics, ligands placed anew and hops of anions. That potential was shown Mg in place of Ni. The lowest forms were then annealed and ranked again by a second learned potential, for further starts. Only forms in which every ligand is whole and bonded to some metal atom or the new centre, and no other metal atom has moved by over 1.6 Å, were counted. Those counts include a deeper search, from new starts and with more moves of anions, for the surface with 1 Ga in place of its Ni atom, and 1 Cl adsorbed. Molecules' shapes and spins were searched with the learned potential OrbMol-v2. DFT relaxed the lowest one or few of each, and its own lowest is given. A lower form may exist."}, "known_errors": ["This sort of step hasn't been checked against measurements on surfaces.", "A search with twice the effort and another seed led DFT to a form of one of the changed surfaces over 0.1 eV lower in 11 of 46 repeated cases (by up to 1.33 eV). Those repeats were made without any deeper search. On halides, slabs with 1.5 to 2.1 times the atoms changed 12 cases' energies by 0.076 eV on average (2.1% of their mean size), and by at most 0.22. VASP, on the same structures and where it found the same total moments, changed 26 cases' energies by 0.035 eV on average (1.3% of their mean size), and by at most 0.18. A finer k-mesh changed 24 cases' energies by 0.007 eV on average (0.2% of their mean size), and by at most 0.08.", "With two or more ligands on the atom, one search alone can miss a far lower form. ", "Molecules and crystals passed our check of the changes between like cases, against measured or tabulated enthalpies, which include the vibrations that these energies lack. r²SCAN+rVV10's mean errors, with their shares of the enthalpies' mean size, were 0.17 eV (5%) for 19 sublimations of halides, 0.10 eV (9%) for 13 gaseous dimers and adducts, 0.31 eV (33%) for 9 gas reactions that each exchange two to four F for Cl (half of it from InF₃ alone) and 0.33 eV (35%) for 4 reactions that form gaseous acetylacetonates. In the first two groups its values mostly lie above the enthalpies. On r²SCAN+rVV10's structures the four shares were 4, 8, 50 and 52% in HSE06-D3(BJ); 11, 10, 39 and 46% in rev-vdW-DF2; 43, 42, 41 and 53% in RPBE; 4, 5, 35 and 24% in ωB97M-V.", "Energies are electronic ones, extrapolated to no smearing, with no zero-point, thermal or entropy terms and no spin–orbit coupling. They hold for this slab and coverage, and the slab's size wasn't varied for this case.", "These are differences between minima. No barrier was calculated, nor any decomposition of the ligands, and each gas is the one written molecule, though some would condense or form larger ones.", "A conversion counts from the free reagent and the bare surface, so it includes the binding of all that stays. The merely adsorbed reagent may lie far lower, so a negative value doesn't show that the oxide is etched."], "values": [{"quantity": "energy of the conversion", "definition": "[the starting surface] + GaCl₃ → [the surface with 1 Ga in place of its Ni atom, and 1 Cl adsorbed] + NiCl₂", "eV": {"r²SCAN+rVV10": 0.01, "HSE06-D3(BJ)": -0.1, "rev-vdW-DF2": -0.16, "RPBE": -0.03, "ωB97M-V": -0.04}, "agreement": "The 4 methods with dispersion lie on both sides of zero, and span 0.17 eV."}], "notes": ["HSE06-D3(BJ)'s values are less sure, since the program warned of the starting surface and the surface with 1 Ga in place of its Ni atom, and 1 Cl adsorbed (dispersion reference change).", "D3's coefficients for Ni switch near these structures, by a step of about 0.07 eV for each such atom, so HSE06-D3(BJ)'s values, and any that build on them, are less sure."], "states": {"about": "All of these are r²SCAN+rVV10's, unless a key names another method. An atom's number is its place in the cell, and a bonded neighbour is any atom within about 1.3 times the sum of the covalent radii. Atoms' moments are Hirshfeld's. A slab's gap and edges are those of the whole thin slab at its k-points, surface states and underside included, so they aren't the material's own. Where a molecule has no bound empty level, its LUMO is a state of its box. The dipole is the whole cell's, and is positive where its positive end is on top. Numbers differ from state to state. Positions are those of the reacting atom, its ligands and their bonded neighbours, or of the atoms around a vacancy, with the vacuum along +z.", "each": [{"state": "the starting surface", "formula": "Ni₈₀O₈₀", "bonded_neighbours_Å": {"Ni76": "O123 2.05, O131 2.07, O142 2.07, O139 2.08, O138 2.08"}, "bonds_that_tie_it_to_the_surface_Å": {"Ni76": [2.05, 2.07, 2.07, 2.08, 2.08]}, "bader_charges_e": {"Ni76": 1.24}, "moments_muB": {"cell": 0.0, "Ni76": -1.6, "sizes on the other Ni": "1.55 to 1.60"}, "gap_eV": {"r²SCAN+rVV10": 1.92, "HSE06-D3(BJ)": 3.71}, "band_edges_from_the_vacuum_eV": {"r²SCAN+rVV10": {"highest_filled": -4.81, "lowest_empty": -2.89}, "HSE06-D3(BJ)": {"highest_filled": -5.58, "lowest_empty": -1.87}}, "dipole_e_Å": 0.0, "positions_Å": "Ni76 4.41 7.27 14.25; O123 4.41 7.30 12.20; O131 2.94 5.81 14.26; O138 2.94 8.74 14.26; O139 5.88 8.74 14.26; O142 5.88 5.81 14.26"}, {"state": "GaCl₃", "formula": "GaCl₃", "bonded_neighbours_Å": {"Ga1": "Cl4 2.10, Cl3 2.10, Cl2 2.10"}, "bader_charges_e": {"Ga1": 1.61, "Cl4": -0.54}}, {"state": "the surface with 1 Ga in place of its Ni atom, and 1 Cl adsorbed", "formula": "GaNi₇₉O₈₀Cl", "other_starts_relaxed_by_dft_lie_higher_by_eV": [0.0, 0.37, 0.5], "bonded_neighbours_Å": {"Ga160": "O130 2.04, O141 2.04, O137 2.04, O138 2.04, O122 2.30, Cl161 2.22"}, "bonds_that_tie_it_to_the_surface_Å": {"Ga160": [2.04, 2.04, 2.04, 2.04, 2.3]}, "ligands'_bonds_to_metal_atoms_Å": ["Cl: Cl161–Ga160 2.22"], "bader_charges_e": {"Ga160": 1.9, "Cl161": -0.67}, "moments_muB": {"cell": 2.0, "Ga160": 0.03, "sizes on the other Ni": "1.55 to 1.62"}, "gap_eV": {"r²SCAN+rVV10": 1.91, "HSE06-D3(BJ)": 3.75}, "band_edges_from_the_vacuum_eV": {"r²SCAN+rVV10": {"highest_filled": -5.54, "lowest_empty": -3.63}, "HSE06-D3(BJ)": {"highest_filled": -6.38, "lowest_empty": -2.63}}, "dipole_e_Å": -0.55, "positions_Å": "O122 4.41 7.29 12.23; O130 2.98 5.86 14.23; O137 2.98 8.71 14.23; O138 5.83 8.71 14.23; O141 5.83 5.86 14.23; Ga160 4.41 7.28 14.53; Cl161 4.41 7.28 16.75"}, {"state": "NiCl₂", "formula": "NiCl₂", "bonded_neighbours_Å": {"Ni1": "Cl3 2.04, Cl2 2.04"}, "bader_charges_e": {"Ni1": 0.99, "Cl2": -0.49, "Cl3": -0.49}, "moments_muB": {"molecule": 2.0, "Ni1": 1.55, "Cl2": 0.22, "Cl3": 0.22}, "homo_lumo_gap_eV": {"r²SCAN+rVV10": 2.19, "HSE06-D3(BJ)": 4.02}, "positions_Å": "Ni1 8.01 8.00 8.50; Cl2 8.16 7.54 6.52; Cl3 7.86 8.46 10.48"}]}, "run_times": ["r²SCAN+rVV10 relaxation in our DFT code, with the learned potential PET-MAD choosing the steps, 5 runs (160 to 161 atoms): 346 to 897 s each on 16 vCPUs (AMD EPYC, AMD EPYC 9755, Intel Xeon).", "r²SCAN+rVV10 single point in our DFT code, with a search for lower electronic states, 5 runs (160 to 161 atoms): 182 to 386 s each on 16 vCPUs (AMD EPYC, Intel Xeon 6975P-C).", "search for low forms with the learned potential PET-MAD and D3(BJ), 4 runs (161 atoms): 1,898 to 3,890 s each on 16 vCPUs (AMD EPYC).", "search for low forms with the learned potential PET-MAD and D3(BJ) (160 atoms): 2,071 s on 32 vCPUs (AMD EPYC).", "rev-vdW-DF2 single point in our DFT code, with a search for lower electronic states, 2 runs (160 to 161 atoms): 80 to 206 s each on 16 vCPUs (AMD EPYC, Intel Xeon).", "RPBE single point in our DFT code, with a search for lower electronic states, 2 runs (160 to 161 atoms): 66 to 149 s each on 16 vCPUs (AMD EPYC).", "HSE06-D3(BJ) single point in our DFT code, with a search for lower electronic states (160 atoms): 31 s on one H200.", "ωB97M-V single point in our DFT code, with a search for lower electronic states (160 atoms): 80 s on one H200.", "search for a molecule's low forms with the learned potential OrbMol-v2, 2 runs (3 to 4 atoms): 17 to 20 s each on 8 vCPUs (AMD EPYC).", "r²SCAN+rVV10 relaxation of a molecule in our DFT code, with the learned potential OrbMol-v2 choosing the steps, 2 runs (3 to 4 atoms): 19 to 90 s each on 16 vCPUs (AMD EPYC).", "r²SCAN+rVV10 single point of a molecule in our DFT code, with a search for lower electronic states, 2 runs (3 to 4 atoms): 33 to 88 s each on 8 vCPUs (AMD EPYC).", "rev-vdW-DF2 single point of a molecule in our DFT code, with a search for lower electronic states, 2 runs (3 to 4 atoms): 19 to 54 s each on 8 vCPUs (AMD EPYC).", "RPBE single point of a molecule in our DFT code, with a search for lower electronic states, 2 runs (3 to 4 atoms): 12 to 25 s each on 8 vCPUs (AMD EPYC).", "HSE06-D3(BJ) single point of a molecule in our DFT code, with a search for lower electronic states (4 atoms): 27 s on 8 vCPUs (AMD EPYC).", "ωB97M-V single point of a molecule in our DFT code, with a search for lower electronic states (4 atoms): 56 s on 8 vCPUs (AMD EPYC).", "anneals by molecular dynamics, and relaxations with a learned potential, and not DFT (161 atoms): 145 s on one shared H100.", "HSE06-D3(BJ) single point in our DFT code, with a search for lower electronic states (161 atoms): 37 s on one H100.", "ωB97M-V single point in our DFT code, with a search for lower electronic states (161 atoms): 85 s on one H100.", "HSE06-D3(BJ) single point of a molecule in our DFT code, with a search for lower electronic states (3 atoms): 13 s on one H200.", "ωB97M-V single point of a molecule in our DFT code, with a search for lower electronic states (3 atoms): 22 s on one H200."]}